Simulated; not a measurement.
{"series": "Ions by the loss of F from MF3Br, in the gas", "what_changes": "the central atom, M", "about": "These values are gathered from the members' own records, and the series may have further members that aren't given here. A pair of members is compared in the methods that have both. The methods disagree on it if two put it in opposite orders, each by more than any stated margin, and it's otherwise too close to tell if one is within that margin. Signs are counted likewise. A percentage is null where the mean size is within the margin. Agreement between methods doesn't show that they're right.", "quantities": [{"quantity": "the threshold at 0 K of dissociative attachment, with the electron on what is lost, in eV", "methods_and_checks": ["A threshold is the least energy that an electron has to bring for the parts at rest, with no barrier or resonance calculated, and a negative one means that the step gives out energy. Single points in PySCF, in a triple-zeta basis with diffuse functions (quadruple zeta for CCSD(T)), on ωB97X-D3(BJ) structures, with a shared spin–orbit shift and, unless the value is vertical, zero-point energy. A member may never have been made. Each ion has the lowest form that any start reached. Other isomers weren't searched for, and may lie lower. Thresholds of attachment aren't checked against measurements."], "members": [{"member": "e⁻ + CF3Br → CF2Br + F⁻", "ωB97M-V": 1.91, "PBE0-D3(BJ)": 1.83, "r²SCAN-D4": 1.77, "B2GP-PLYP-D3(BJ)": 1.73, "CCSD(T)": 1.86}, {"member": "e⁻ + SiF3Br → SiF2Br + F⁻", "ωB97M-V": 3.5, "PBE0-D3(BJ)": 3.32, "r²SCAN-D4": 3.36, "B2GP-PLYP-D3(BJ)": 3.4, "CCSD(T)": 3.55}, {"member": "e⁻ + GeF3Br → GeF2Br + F⁻", "ωB97M-V": 1.78, "PBE0-D3(BJ)": 1.76, "r²SCAN-D4": 1.78, "B2GP-PLYP-D3(BJ)": 1.82, "CCSD(T)": 1.97}, {"member": "e⁻ + SnF3Br → SnF2Br + F⁻", "ωB97M-V": 1.2, "PBE0-D3(BJ)": 1.16, "r²SCAN-D4": 1.19, "B2GP-PLYP-D3(BJ)": 1.15, "CCSD(T)": 1.34}, {"member": "e⁻ + SF3Br → SF2Br + F⁻", "ωB97M-V": 0.42, "PBE0-D3(BJ)": 0.35, "r²SCAN-D4": 0.36, "B2GP-PLYP-D3(BJ)": 0.23, "CCSD(T)": 0.38}], "agreement": {"margin": 0.05, "all methods": {"on_each_member's_sign": {"agree": 5, "disagree": 0}, "on_each_pair's_order": {"agree": 9, "disagree": 1}}, "PBE0-D3(BJ) against ωB97M-V": {"on_each_member's_sign": {"agree": 5, "disagree": 0}, "on_each_pair's_order": {"agree": 10, "disagree": 0}, "mean_difference": -0.078, "mean_absolute_difference_as_percent_of_the_mean_size": 4.4, "mean_absolute_difference_in_changes_between_members_as_percent_of_their_mean_size": 5.2}, "r²SCAN-D4 against ωB97M-V": {"on_each_member's_sign": {"agree": 5, "disagree": 0}, "on_each_pair's_order": {"agree": 9, "disagree": 0, "too_close_to_tell": 1}, "mean_difference": -0.07, "mean_absolute_difference_as_percent_of_the_mean_size": 4.0, "mean_absolute_difference_in_changes_between_members_as_percent_of_their_mean_size": 6.0}, "B2GP-PLYP-D3(BJ) against ωB97M-V": {"on_each_member's_sign": {"agree": 5, "disagree": 0}, "on_each_pair's_order": {"agree": 9, "disagree": 1}, "mean_difference": -0.096, "mean_absolute_difference_as_percent_of_the_mean_size": 6.4, "mean_absolute_difference_in_changes_between_members_as_percent_of_their_mean_size": 8.6}, "CCSD(T) against ωB97M-V": {"on_each_member's_sign": {"agree": 5, "disagree": 0}, "on_each_pair's_order": {"agree": 9, "disagree": 1}, "mean_difference": 0.058, "mean_absolute_difference_as_percent_of_the_mean_size": 5.3, "mean_absolute_difference_in_changes_between_members_as_percent_of_their_mean_size": 9.6}}}, {"quantity": "the threshold at 0 K of dissociative ionisation, in eV", "methods_and_checks": ["A threshold is the least energy that an electron has to bring for the parts at rest, with no barrier or resonance calculated, and a negative one means that the step gives out energy. Single points in PySCF, in a triple-zeta basis with diffuse functions (quadruple zeta for CCSD(T)), on ωB97X-D3(BJ) structures, with a shared spin–orbit shift and, unless the value is vertical, zero-point energy. A member may never have been made. Each ion has the lowest form that any start reached. Other isomers weren't searched for, and may lie lower. The check that follows covers only the members that are marked as within it. On 16 measured thresholds of dissociative ionisation (of halomethanes, three hydrides and three carbonyls), ωB97M-V is off by a mean of 0.25 eV (2.1%), which passes the limit of 3% that was set beforehand, as do its trends."], "members": [{"member": "e⁻ + CF3Br → CF2Br⁺ + F + 2 e⁻", "note": "It's within the check.", "ωB97M-V": 13.51, "PBE0-D3(BJ)": 13.45, "r²SCAN-D4": 13.48, "B2GP-PLYP-D3(BJ)": 13.44, "CCSD(T)": 13.56}, {"member": "e⁻ + SiF3Br → SiF2Br⁺ + F + 2 e⁻", "ωB97M-V": 15.13, "PBE0-D3(BJ)": 15.04, "r²SCAN-D4": 15.17, "B2GP-PLYP-D3(BJ)": 15.12, "CCSD(T)": 15.25}, {"member": "e⁻ + GeF3Br → GeF2Br⁺ + F + 2 e⁻", "ωB97M-V": 14.3, "PBE0-D3(BJ)": 14.2, "r²SCAN-D4": 14.35, "B2GP-PLYP-D3(BJ)": 14.31, "CCSD(T)": 14.42}, {"member": "e⁻ + SnF3Br → SnF2Br⁺ + F + 2 e⁻", "ωB97M-V": 13.84, "PBE0-D3(BJ)": 13.69, "r²SCAN-D4": 13.86, "B2GP-PLYP-D3(BJ)": 13.8, "CCSD(T)": 13.93}, {"member": "e⁻ + SF3Br → SF2Br⁺ + F + 2 e⁻", "ωB97M-V": 11.73, "PBE0-D3(BJ)": 11.7, "r²SCAN-D4": 11.85, "B2GP-PLYP-D3(BJ)": 11.65, "CCSD(T)": 11.69}], "agreement": {"margin": 0.05, "all methods": {"on_each_member's_sign": {"agree": 5, "disagree": 0}, "on_each_pair's_order": {"agree": 10, "disagree": 0}}, "PBE0-D3(BJ) against ωB97M-V": {"on_each_member's_sign": {"agree": 5, "disagree": 0}, "on_each_pair's_order": {"agree": 10, "disagree": 0}, "mean_difference": -0.086, "mean_absolute_difference_as_percent_of_the_mean_size": 0.6, "mean_absolute_difference_in_changes_between_members_as_percent_of_their_mean_size": 3.7}, "r²SCAN-D4 against ωB97M-V": {"on_each_member's_sign": {"agree": 5, "disagree": 0}, "on_each_pair's_order": {"agree": 10, "disagree": 0}, "mean_difference": 0.04, "mean_absolute_difference_as_percent_of_the_mean_size": 0.4, "mean_absolute_difference_in_changes_between_members_as_percent_of_their_mean_size": 4.3}, "B2GP-PLYP-D3(BJ) against ωB97M-V": {"on_each_member's_sign": {"agree": 5, "disagree": 0}, "on_each_pair's_order": {"agree": 10, "disagree": 0}, "mean_difference": -0.038, "mean_absolute_difference_as_percent_of_the_mean_size": 0.3, "mean_absolute_difference_in_changes_between_members_as_percent_of_their_mean_size": 3.2}, "CCSD(T) against ωB97M-V": {"on_each_member's_sign": {"agree": 5, "disagree": 0}, "on_each_pair's_order": {"agree": 10, "disagree": 0}, "mean_difference": 0.068, "mean_absolute_difference_as_percent_of_the_mean_size": 0.6, "mean_absolute_difference_in_changes_between_members_as_percent_of_their_mean_size": 5.1}}}, {"quantity": "the threshold at 0 K of dissociative attachment, with the electron on what remains, in eV", "methods_and_checks": ["A threshold is the least energy that an electron has to bring for the parts at rest, with no barrier or resonance calculated, and a negative one means that the step gives out energy. Single points in PySCF, in a triple-zeta basis with diffuse functions (quadruple zeta for CCSD(T)), on ωB97X-D3(BJ) structures, with a shared spin–orbit shift and, unless the value is vertical, zero-point energy. A member may never have been made. Each ion has the lowest form that any start reached. Other isomers weren't searched for, and may lie lower. Thresholds of attachment aren't checked against measurements."], "members": [{"member": "e⁻ + CF3Br → CF2Br⁻ + F", "ωB97M-V": 2.92, "PBE0-D3(BJ)": 3.0, "r²SCAN-D4": 2.93, "B2GP-PLYP-D3(BJ)": 2.89, "CCSD(T)": 2.9}, {"member": "e⁻ + SiF3Br → SiF2Br⁻ + F", "ωB97M-V": 3.95, "PBE0-D3(BJ)": 3.91, "r²SCAN-D4": 4.12, "B2GP-PLYP-D3(BJ)": 4.07, "CCSD(T)": 4.14}, {"member": "e⁻ + GeF3Br → GeF2Br⁻ + F", "ωB97M-V": 1.26, "PBE0-D3(BJ)": 1.27, "r²SCAN-D4": 1.39, "B2GP-PLYP-D3(BJ)": 1.39, "CCSD(T)": 1.49}, {"member": "e⁻ + SnF3Br → SnF2Br⁻ + F", "ωB97M-V": 0.45, "PBE0-D3(BJ)": 0.41, "r²SCAN-D4": 0.54, "B2GP-PLYP-D3(BJ)": 0.38, "CCSD(T)": 0.55}, {"member": "e⁻ + SF3Br → SF2Br⁻ + F", "ωB97M-V": 0.15, "PBE0-D3(BJ)": 0.16, "r²SCAN-D4": 0.33, "B2GP-PLYP-D3(BJ)": 0.02, "CCSD(T)": 0.07}], "agreement": {"margin": 0.05, "all methods": {"on_each_member's_sign": {"agree": 4, "disagree": 0, "too_close_to_tell": 1}, "on_each_pair's_order": {"agree": 10, "disagree": 0}}, "PBE0-D3(BJ) against ωB97M-V": {"on_each_member's_sign": {"agree": 5, "disagree": 0}, "on_each_pair's_order": {"agree": 10, "disagree": 0}, "mean_difference": 0.004, "mean_absolute_difference_as_percent_of_the_mean_size": 2.1, "mean_absolute_difference_in_changes_between_members_as_percent_of_their_mean_size": 2.9}, "r²SCAN-D4 against ωB97M-V": {"on_each_member's_sign": {"agree": 5, "disagree": 0}, "on_each_pair's_order": {"agree": 10, "disagree": 0}, "mean_difference": 0.116, "mean_absolute_difference_as_percent_of_the_mean_size": 6.6, "mean_absolute_difference_in_changes_between_members_as_percent_of_their_mean_size": 4.2}, "B2GP-PLYP-D3(BJ) against ωB97M-V": {"on_each_member's_sign": {"agree": 4, "disagree": 0, "too_close_to_tell": 1}, "on_each_pair's_order": {"agree": 10, "disagree": 0}, "mean_difference": 0.004, "mean_absolute_difference_as_percent_of_the_mean_size": 5.5, "mean_absolute_difference_in_changes_between_members_as_percent_of_their_mean_size": 7.1}, "CCSD(T) against ωB97M-V": {"on_each_member's_sign": {"agree": 5, "disagree": 0}, "on_each_pair's_order": {"agree": 10, "disagree": 0}, "mean_difference": 0.084, "mean_absolute_difference_as_percent_of_the_mean_size": 7.1, "mean_absolute_difference_in_changes_between_members_as_percent_of_their_mean_size": 8.2}}}]}